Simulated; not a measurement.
{"formula": "Ca2Mg(PO4)2·2H2O", "space_group": "P-1", "property": "point defect", "of": {"defect": "interstitial H"}, "method": {"name": "r²SCAN supercell at one k-point, searched from several starting structures in PBEsol, corrected for its size, and set against HSE06's band edges", "program": "VASP 6.6.1, with our DFT code for the band edges and the permittivity, and pydefect 0.10.1 for the correction", "known_error": "Hydrogen's levels were 0.07 eV from measured ones on average in eight semiconductors, though in wide gaps it came out deep where a shallow state is also seen; formation energies were 0.5 eV off for Schottky and Frenkel pairs, nearly all in halides, and a like calculation of neutral oxygen vacancies was 0.8 eV off."}, "notes": ["Only its likeliest places were calculated, so a lower one may have been missed. Only the nearest neighbours are listed, so longer bonds may be left out. HSE06 often makes so wide a gap too narrow, by a few tenths of an eV or, in the widest, by over 2 eV, so levels may lie further from one edge or both than is given, and one just inside the true gap may be missed. The edges' error also passes into the formation energies of charged states, and of those with a shallow or localised carrier.", "The remaining notes are on the crystal's structure and ground state.", "The gap in r²SCAN is typically 20 to 30% too narrow, by our tests."], "structure": {"cell": {"a": 5.438, "b": 5.718, "c": 6.779, "alpha": 107.44, "beta": 97.22, "gamma": 108.65}, "sites": [["Ca", "2i", 0.3479, 0.6987, 0.2391], ["Mg", "1a", 0, 0, 0], ["H", "2i", 0.0803, 0.1698, 0.6831], ["H", "2i", 0.1457, 0.1231, 0.3974], ["P", "2i", 0.3359, 0.6658, 0.7559], ["O", "2i", 0.0686, 0.9497, 0.2779], ["O", "2i", 0.1063, 0.666, 0.8719], ["O", "2i", 0.2799, 0.3769, 0.6144], ["O", "2i", 0.3655, 0.8425, 0.6244], ["O", "2i", 0.4038, 0.2543, 0.0713]], "relaxed_in": "r²SCAN", "starting_structure": "a measured one from the Crystallography Open Database"}, "values": {"host_band_gap_eV": 7.47, "stable_charges": [1, -1], "transition_levels": [{"charges": "+1/-1", "above_valence_band_eV": 4.44, "below_conduction_band_eV": 3.03}], "formation_energy_with_fermi_level_at_valence_band_top_eV": {"+1": -1.97, "-1": 6.91}, "formation_energy_with_fermi_level_in_mid_gap_eV": 1.77, "growth_for_these_energies": {"favours_the_defect": "most", "chemical_potentials_from_elements_at_0_K_eV": {"H": -0.71}, "in_equilibrium_with": ["H₂ gas at 1000 K and 1 bar"]}, "opposite_growth": {"chemical_potentials_from_elements_at_0_K_eV": {"H": -1.11}, "in_equilibrium_with": ["O₂ gas at 1000 K and 1 bar", "solid Ca₅(PO₄)₃(OH) from the Materials Project", "solid Mg₂P₂O₇·2H₂O from the Materials Project", "solid Mg₃(PO₄)₂ from the Materials Project"], "adds_to_formation_energy_eV": 0.4}}, "ground_state": {"method": "r²SCAN", "program": "our DFT code", "energy_above_hull_meV_per_atom": 0, "magnetic_order": "none"}, "notes_on_the_results": {"notes": ["Charges from +1 to −1 were calculated, in a supercell of 95 atoms whose images lie 10.1 Å apart. There, at one mean-value k-point, away from Γ, VASP relaxed about 16 defect structures with PBEsol, and then, with r²SCAN, the best at each charge that the defect held. A relaxation stops, often at its first step in the second functional, once it is predicted to gain under 4 meV more in the first or 8 meV in the second, and that gain is counted. One that runs out of steps may have up to 50 meV left. The size correction (after Kumagai and Oba) uses a static permittivity of 7.0 to 9.0 by axis.", "Aligned by the mean electrostatic potential, HSE06's valence-band top lies 0.83 eV below r²SCAN's, and its conduction-band bottom 0.30 eV above r²SCAN's, whose gap is 6.35 eV with the supercell's settings. Unless it is said below, a deep level stays put while those edges move, so its depth changes by that edge's shift.", "The level (+1/−1) takes more than one electron at once (negative U), and there the charge 0 lies 1.14 eV higher.", "At a charge of +1, it has 1 O at 0.99 Å. At a charge of −1, it has 1 H at 0.75 Å, and one H atom has moved 3.0 Å towards it.", "With the Fermi level at the valence-band top, the formation energy is 3.61 eV at a charge of 0. By these runs that charge is never stable.", "H₂ and O₂ are taken as no richer than at 1000 K and 1 bar, and all else is at 0 K. Steam and hydrogen's other gaseous compounds are counted only as solids at 0 K, so in a crystal that hydrogen reduces easily the true formation energy is higher. With the Fermi level less than 1.97 eV above the valence-band top, or less than 0.56 eV below the conduction-band bottom, its energy is below zero, so it would form until it had pushed the Fermi level back.", "At −1 the search also started from H₂, which this H may form by taking one of the host's protons. Where that left a charge with several likely forms, r²SCAN relaxed each, and chose among them. A lower form that none of the starts leads to isn't ruled out."]}, "run_times": {"this_property": ["Our DFT code, r²SCAN single point (19 atoms, 60 k-points): 15 s on 4 vCPUs (Intel Xeon).", "Our DFT code, HSE06 single point with band energies (19 atoms, 36 k-points, bands at 1 k-point): 45 s on 16 vCPUs (Intel Xeon).", "Our DFT code, r²SCAN single point with band energies (19 atoms, 120 k-points, bands at 4 k-points): 6 s on 16 vCPUs (Intel Xeon).", "Our DFT code, r²SCAN DFPT Γ-point phonons, permittivity and Born charges with their ground state (19 atoms, 60 k-points, further k-points of its own for the field's response): 32 s on 16 vCPUs (AMD EPYC).", "pydefect, finite-size charge corrections, 16 runs: 2 to 4 s each on 4 vCPUs, summing to 52 s.", "Its runs, timed or not, include those on the perfect crystal, and any on an element, but not those behind its hull of competing phases."]}}